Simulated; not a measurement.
{"formula": "ZnGaON", "space_group": "Pmc2_1", "property": "spin–orbit splittings at the band edges", "method": {"name": "r²SCAN with spin–orbit coupling", "program": "dft", "known_error": "In our tests on 11 semiconductors with no atom heavier than tellurium, r²SCAN's split-off energies were typically 5% under the measured ones (in Carrier and Wei, arXiv:cond-mat/0403409), while its gaps are usually too narrow, and its spin splittings have had only one test against measurement (Sakano et al., arXiv:1205.3005)."}, "notes": ["The bands, and so the gap, were made self-consistent with spin–orbit coupling, with no atom moved.", "The remaining notes are on the crystal's structure and ground state.", "The gap of an oxide of Zn, Cd, In or tetravalent Sn in r²SCAN is often half the real one."], "values": {"r²SCAN_gap_without_the_coupling_eV": 1.67, "r²SCAN_gap_with_the_coupling_eV": 1.66, "valence_top_at": "Γ", "conduction_bottom_at": "Γ", "valence_spin_splitting_meV": 0, "valence_spin_splitting_coefficient_α_eV_Å": "under 0.05", "conduction_spin_splitting_meV": 0, "conduction_spin_splitting_coefficient_α_eV_Å": "under 0.05"}, "structure": {"cell": {"a": 3.203, "b": 5.593, "c": 5.199}, "sites": [["Zn", "2a", 0, 0.1532, 0], ["Ga", "2b", 0.5, 0.329, 0.4868], ["O", "2b", 0.5, 0.3481, 0.8582], ["N", "2a", 0, 0.1821, 0.3791]], "relaxed_in": "r²SCAN", "starting_structure": "a calculated one from the Open Quantum Materials Database"}, "ground_state": {"method": "r²SCAN", "program": "dft", "energy_above_hull_meV_per_atom": 42, "magnetic_order": "none"}, "notes_on_the_results": {"notes": ["Without the coupling, the valence edge at Γ has three levels within 283 meV. With it, the second pair of levels there lies 72 meV lower than the first, and the third 285 meV lower. The closest fit to one threefold level has a split-off energy of 36 meV. That doesn't count as a value, since unrelated levels can fit so small an energy by chance.", "Without the coupling, the conduction edge isn't a threefold level that lies clear of the other bands, so it gets no split-off energy.", "Spins at the valence edge: the band's two branches lie within 1 meV of each other. Near Γ they have no splitting that is linear in k, or one with a coefficient under 0.05 eV Å. The fit gives about 0.033, which is too small to be resolved here.", "Spins at the conduction edge: the band's two branches lie within 1 meV of each other. Near Γ they have no splitting that is linear in k, or one with a coefficient under 0.05 eV Å. The fit gives about 0.014, which is too small to be resolved here.", "The remaining notes are on the crystal's structure and ground state.", "The crystal lies 42 meV per atom above another structure of this formula, one from our own calculations in space group P3m1."]}, "run_times": {"this_property": ["r²SCAN+SOC single point with band energies (8 atoms, 90 k-points, with a search for the band edges over many further k-points): 15 s on 16 vCPUs (AMD EPYC)."]}}